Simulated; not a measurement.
{"formula": "LaNiCu", "space_group": "Pmma", "property": "optical response and colour of a metal", "method": {"name": "r²SCAN", "program": "dft", "known_error": "In our tests on 21 metals, its reflectance near 633 nm missed the measured one by 4 percentage points in the median, but by 19 to 28 in copper, TiN and AuAl₂, and in an earlier test by 38 in VN."}, "notes": ["The spectrum is that of independent particles, without local fields or spin–orbit coupling. The free electrons' damping isn't calculated, but taken as 0.1 eV. The transitions between bands are smeared by 0.1 eV, and their lifetimes, which would smooth peaks and dips, are left out.", "A reflectance is a flat surface's at normal incidence, and the colour is that of its mirror reflection in daylight. They and ε are means over polarisations. The film is free-standing and has that mean ε, and the sunlight is AM1.5G. The sphere is far smaller than the wavelength, and a value for a range is a mean over photon energy.", "r²SCAN puts the filled d bands of Cu too high, so any transitions from them begin too low, in a true metal by some tenths of an eV. r²SCAN misplaces the f levels of La, so the transitions from or to them are unreliable.", "The lowest plasmon is taken as the first energy at which ε₁ rises through zero with an ε₂ under 2, or under 5 if that zero is sharp. The strongest peak of energy loss can lie far higher. Over 8 eV ε₁ often grazes zero, so the plasmon can be many eV wide, and another zero could have counted. Its energy hasn't been tested against measurement."], "values": {"unscreened_plasma_energy_of_free_electrons_eV": 3.7, "least_unscreened_plasma_energy_over_polarisations_eV": 3.08, "polarisation_of_plasmon_and_onset": "along a", "lowest_plasmon_eV": 11.04, "interband_onset_eV": null, "reflectance_percent": {"450 nm": 53, "550 nm": 55, "633 nm": 60, "650 nm": 60}, "permittivity_at_633_nm": {"ε1": -5.5, "ε2": 20}, "interband_ε2": {"0.5 eV": 66, "0.75 eV": 47, "1 eV": 28, "1.25 eV": 26, "1.5 eV": 28, "2 eV": 19, "3 eV": 14, "5 eV": 4.8}, "plasmonic_quality_−ε1/ε2_at_633_nm": 0.27, "colour_CIELAB": {"L*": 80, "a*": 2, "b*": 3, "C*": 3}, "sunlight_absorbed_by_an_opaque_piece_percent": 40, "daylight_through_a_10_nm_film_percent": 25, "width_of_hyperbolic_range_eV": 0.0, "absorption_of_a_small_sphere_in_water_um2_per_um3": {"400 to 700 nm": 16, "700 to 1350 nm": 5.1}, "mean_interband_ε2_from_800_to_2500_nm": 36}, "structure": {"cell": {"a": 4.138, "b": 3.94, "c": 7.315}, "sites": [["La", "2e", 0.25, 0, 0.2338], ["Ni", "2f", 0.25, 0.5, 0.9205], ["Cu", "2f", 0.25, 0.5, 0.5894]], "relaxed_in": "r²SCAN", "starting_structure": "a guess, made by putting other elements into another crystal's structure, and relaxing or resizing it with learned potentials"}, "ground_state": {"method": "r²SCAN", "program": "dft", "energy_above_hull_meV_per_atom": 6, "magnetic_order": "none"}, "notes_on_the_results": {"notes": ["The free electrons' plasma energy is 3.70 eV (4.0 along a, 3.9 along b and 3.1 along c). The plasmon is given for light polarised along a, where the crystal conducts best. That polarisation's ε₁ first rises through zero at 1.16 eV, but with an ε₂ of 30 that is too damped to count as a plasmon. The lowest zero that is sharp, or has little loss, is the plasmon at 11.04 eV.", "For light polarised along a, the ε₂ of the transitions between bands is already over 1 at 0.3 eV, the lowest energy that is looked at, so no onset is given. A clear window, in which it stays under 1 just above the plasmon, is looked for only where the plasmon lies under 5 eV.", "At 633 nm, depending on the polarisation, it reflects 60% along a, 55% along b and 64% along c, a contrast of 9 points.", "The absorption of a small sphere of it in water has no strong, clear peak between 0.5 and 5 eV, but rises to 112 μm² per μm³ by 5 eV. The sphere's plasmon needs ε₁ near −3.5 and a small ε₂.", "From 1.32 eV to 1.84 eV, ε₁ is negative for one polarisation and positive for another, and that is the widest of several such stretches. But to count as hyperbolic it has to be larger in size than ε₂ in both, and no such range is 0.05 eV wide. Within that stretch it comes nearest at 1.61 eV, where ε is −7.8 + 30i along a, 6.0 + 24i along b and −3.2 + 31i along c."]}, "run_times": {"this_property": ["r²SCAN single point with independent-particle optics (6 atoms, 540 k-points, 270-point k-mesh for the optics, 120 bands, k·p interpolation between the k-points): 97 s on 4 vCPUs (AMD EPYC)."]}}